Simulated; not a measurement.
{"formula": "Sb3Te2S8", "space_group": "C2/m", "property": "optical response and colour of a metal", "method": {"name": "r²SCAN+rVV10", "program": "dft", "known_error": "In our tests on 21 metals, its reflectance near 633 nm missed the measured one by 4 percentage points in the median, but by 19 to 28 in copper, TiN and AuAl₂, and in an earlier test by 38 in VN."}, "notes": ["The spectrum is that of independent particles, without local fields or spin–orbit coupling. The free electrons' damping isn't calculated, but taken as 0.1 eV. The transitions between bands are smeared by 0.1 eV, and their lifetimes, which would smooth peaks and dips, are left out.", "A reflectance is a flat surface's at normal incidence, and the colour is that of its mirror reflection in daylight. They and ε are means over polarisations. The film is free-standing and has that mean ε, and the sunlight is AM1.5G. The sphere is far smaller than the wavelength, and a value for a range is a mean over photon energy. The dip is the lowest clear local minimum from 390 to 750 nm, and its place is only rough.", "The lowest plasmon is taken as the first energy at which ε₁ rises through zero with an ε₂ under 2, or under 5 if that zero is sharp. The strongest peak of energy loss can lie far higher. Over 8 eV ε₁ often grazes zero, so the plasmon can be many eV wide, and another zero could have counted. Its energy hasn't been tested against measurement."], "structure": {"cell": {"a": 14.345, "b": 7.495, "c": 6.744, "beta": 107.87}, "sites": [["Sb", "2a", 0, 0, 0], ["Sb", "4h", 0, 0.2487, 0.5], ["Te", "4i", 0.2491, 0, 0.4457], ["S", "4i", 0.1052, 0, 0.7242], ["S", "4i", 0.3451, 0, 0.2227], ["S", "8j", 0.1212, 0.2418, 0.2481]], "relaxed_in": "r²SCAN+rVV10", "starting_structure": "a calculated one from the Alexandria database"}, "values": {"unscreened_plasma_energy_of_free_electrons_eV": 2.48, "least_unscreened_plasma_energy_over_polarisations_eV": 0.48, "polarisation_of_plasmon_and_onset": "in the direction in which the crystal conducts best", "lowest_plasmon_eV": 18.49, "interband_onset_eV": null, "reflectance_percent": {"450 nm": 42, "550 nm": 41, "633 nm": 43, "650 nm": 44}, "permittivity_at_633_nm": {"ε1": 8.8, "ε2": 11}, "dip_in_reflectance": {"wavelength_nm": 490, "reflectance_percent": 40}, "interband_ε2": {"0.5 eV": 11, "0.75 eV": 5.7, "1 eV": 3.9, "1.25 eV": 6.6, "1.5 eV": 13, "2 eV": 11, "3 eV": 15, "5 eV": 7.3}, "colour_CIELAB": {"L*": 70, "a*": 2, "b*": -1, "C*": 2}, "sunlight_absorbed_by_an_opaque_piece_percent": 58, "daylight_through_a_10_nm_film_percent": 35, "width_of_hyperbolic_range_eV": 0.49, "absorption_of_a_small_sphere_in_water_um2_per_um3": {"400 to 700 nm": 11, "700 to 1350 nm": 3.4}, "mean_interband_ε2_from_800_to_2500_nm": 7.1}, "ground_state": {"method": "r²SCAN+rVV10", "program": "dft", "energy_above_hull_meV_per_atom": 124, "magnetic_order": "none"}, "notes_on_the_results": {"notes": ["The free electrons' plasma energy is 2.48 eV (3.8 at 51° from a, 1.9 along b and 0.5 at 33° from c). The plasmon is given for light polarised in the direction in which the crystal conducts best. That polarisation's ε₁ first rises through zero at 0.97 eV, but with an ε₂ of 6.7 that is too damped to count as a plasmon. The lowest zero that is sharp, or has little loss, is the plasmon at 18.49 eV.", "Up to 8 eV, the mean ε₂ of the transitions between bands has local peaks of 14 at 1.7 eV, 15 at 3.0 eV and 15 at 4.0 eV. For light polarised in the direction in which the crystal conducts best, the ε₂ of the transitions between bands is already over 1 at 0.3 eV, the lowest energy that is looked at, so no onset is given. A clear window, in which it stays under 1 just above the plasmon, is looked for only where the plasmon lies under 5 eV.", "At 633 nm, by axis, ε is −0.29 + 12i at 48° from c, 8.5 + 17i along b and 18 + 5.8i at 30° from a. Depending on the polarisation, the reflectance runs from 39 to 45%, a contrast of 6 points.", "The absorption of a small sphere of it in water has no strong, clear peak between 0.5 and 5 eV, but rises to 72 μm² per μm³ by 5 eV. The sphere's plasmon needs ε₁ near −3.5 and a small ε₂.", "From 0.3 eV, the lowest energy that is looked at, to 0.79 eV the crystal is hyperbolic: ε₁ is negative for one polarisation and positive for another, and in both larger in size than ε₂. The loss matters least at 0.30 eV, where ε is −115 + 77i at 51° from a and 11 + 1.1i at 34° from c. Its upper end is set by the negative ε₁, and just beyond it ε is −10 + 10i at 53° from c."]}, "run_times": {"this_property": ["r²SCAN+rVV10 single point with independent-particle optics (13 atoms, 192 k-points, 95 empty bands): 21 min on 16 vCPUs (AMD EPYC)."]}}